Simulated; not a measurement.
{"formula": "TiBe", "space_group": "Pm-3m", "property": "phonon-limited electrical resistivity", "method": {"name": "Harmonic phonons and their coupling to the electrons by linear response in r²SCAN, without spin–orbit coupling, and then the Boltzmann equation, whose result our own script scales to the converged plasma energy", "program": "dft", "known_error": "In our tests it gave 0.35 to 1.6 times the measured resistivities of 37 compounds, and typically 0.85 times."}, "notes": ["The mesh of phonons stands for a supercell 12 Å wide. The electrons' smearing of 0.4 eV, with which the phonons were calculated, can hide a weak charge-density wave. For the sums over the Fermi surface, the phonons and their coupling were interpolated onto a much denser mesh.", "The wire is a square one along an edge of the cubic cell, whose walls scatter every electron diffusely. Wires in other directions may differ: in our two tests on cubic metals, they gave up to 7% more in NiAl, and about twice as much in ReO₃.", "In our tests on 20 superconductors, λ in r²SCAN was typically 1.5 times the value inferred from experiment."], "caution": "Some of these results are doubtful; see the notes after them.", "structure": {"cell": {"a": 2.928}, "sites": [["Ti", "1a", 0, 0, 0], ["Be", "1b", 0.5, 0.5, 0.5]], "relaxed_in": "r²SCAN", "starting_structure": "a calculated one from the Materials Project"}, "values": {"resistivity_300K_microohm_cm": 22, "resistivity_rise_300K_percent_per_K": 0.41, "resistivity_77K_microohm_cm": 2.4, "resistivity_of_8nm_wire_along_best_of_three_axes_300K_microohm_cm": 58, "current_weighted_mean_free_path_300K_nm": 14, "drude_lifetime_300K_fs": 36, "electronic_thermal_conductivity_by_wiedemann_franz_300K_W_per_m_K": 33, "plasma_energy_eV": 2.5, "root_mean_square_fermi_speed_1e6_m_per_s": 0.35, "states_of_both_spins_at_fermi_level_per_eV_per_atom": 0.24, "electron_phonon_coupling_lambda": 0.11, "transport_electron_phonon_coupling": 0.14, "phonon_energy_below_which_half_of_the_transport_coupling_lies_meV": 22, "phonon_energy_below_which_half_of_the_resistivity_at_77K_lies_meV": 20}, "ground_state": {"method": "r²SCAN", "program": "dft", "energy_above_hull_meV_per_atom": 27, "magnetic_order": "none"}, "notes_on_the_results": {"notes": ["In μΩ cm, the resistivity is 1207 times the transport coupling, λ_tr, over the square of the plasma energy in eV, times 0.88 for how fully 300 K excites the phonons, and times 0.94 for the rest: the current favours the states that scatter least, and the bands change within kT of the Fermi level. The rise with temperature and the value at 77 K are by Ziman's formula, which at 77 K lay 10 to 80% above the full Boltzmann equation in our tests.", "The mean free path isn't scaled to the converged plasma energy, and its convergence with the mesh for the Fermi surface wasn't checked. With an eighth of the points on the mesh for the Fermi surface, the resistivity comes out within 1%, and the wire's differs by under 1%. The full mesh's density of states is within 3% of the converged one. The phonons' own mesh wasn't refined. At q = (0.5, 0, 0) and q = (0.5, 0.5, 0) in the reciprocal axes of the cell that is given, where a distortion would double the primitive cell, the phonons are merely interpolated, so an instability there could be missed."]}, "run_times": {"this_property": ["r²SCAN single point (2 atoms, 500 k-points): 4 s on 4 vCPUs (Intel Xeon 6975P-C).", "r²SCAN relaxation, 2 runs (2 atoms, 2 steps): 5 s (3,456 k-points) and 7 s (8,788 k-points) on 4 vCPUs (Intel Xeon).", "r²SCAN DFPT electron–phonon coupling with its ground state, Boltzmann resistivity and Eliashberg equations (2 atoms, 1,458 k-points, 54-point q-mesh, 27,648-point fine k- and q-mesh): 97 s on 16 vCPUs (AMD EPYC).", "Together these used 27 vCPU-minutes."]}}